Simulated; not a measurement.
{"formula": "Ca2Ge2Bi", "space_group": "P4/mbm", "property": "orbital make-up of the electronic states", "method": {"name": "r²SCAN+rVV10, with Löwdin's projections of the states", "program": "our DFT code", "known_error": "In our tests on 61 crystals, our DFT code and VASP agreed within 0.05 eV on a centre and 1 point on a share nine times in ten, but another choice of orbitals often changes a share by 10 to 60% of itself, and typically moves a centre by 0.1 eV, or by 0.3 for an early metal's d and 0.7 for a metal's p."}, "notes": ["Our DFT code projects the states on free atoms' orbitals, made orthogonal by Löwdin's method, and our own script averages over energy, so counts and shares are approximate.", "A shell's centre is the mean energy of the middle 80% of its filled states, over all its element's atoms, and its marks are the means around their 10% and 90% points. Its count includes its share of the bonds, so a formally empty shell has one too.", "Energies are from the Fermi level, and states are counted down to −17 eV. A shell may have gaps between its marks, so its centre is a mean and needn't be a level. Weight in a distant band can pull a mark far out, and the centre too.", "Densities of states are of both spins, and are converged to about 5%, except beside narrow peaks and in dips. Those at the Fermi level are averaged over about 0.1 eV, so beside a steep edge they take in its tail.", "The rest of the states lies in shells that aren't named, such as most elements' outer s, or in no orbital, as between the atoms. Most metals' empty p shells aren't projected on, so their neighbours' counts and shares take in part of that weight.", "The empty d shell of Ca is projected on for the shares, and not for the counts.", "The d shell of Ca is wide enough to take in part of the neighbours' states, so its weight at the Fermi level can be too high.", "These states are calculated without spin–orbit coupling, which would split Bi 6p."], "values": {"filled_shells": {"Ge 4s": {"electrons_per_atom": 1.6, "centre_eV": -8.29, "lower_mark_eV": -10.5, "upper_mark_eV": -4.0}, "Ge 4p": {"electrons_per_atom": 3.4, "centre_eV": -2.38, "lower_mark_eV": -6.3, "upper_mark_eV": -0.7}, "Bi 6s": {"electrons_per_atom": 1.9, "centre_eV": -11.04, "lower_mark_eV": -12.0, "upper_mark_eV": -4.8}, "Bi 6p": {"electrons_per_atom": 3.5, "centre_eV": -2.92, "lower_mark_eV": -6.3, "upper_mark_eV": -1.0}}, "states_at_the_fermi_level_per_eV_per_atom": 0.2, "mean_states_per_eV_per_atom_in_ranges_from_the_fermi_level": {"−1.5 to 0 eV": 0.48, "−0.3 to 0 eV": 0.24, "0 to 0.3 eV": 0.22, "0 to 1.5 eV": 0.38}, "shares_at_the_fermi_level_percent": {"Ge 4p": 44, "Ca 3d": 27, "Bi 6p": 17, "Ge 4s": 4, "Bi 6s": 3, "the rest": 4}, "states_at_the_fermi_level_per_eV_per_atom_of_its_element": {"Ca 3d": 0.13, "Ge 4s": 0.021, "Ge 4p": 0.22, "Bi 6s": 0.035, "Bi 6p": 0.17}}, "structure": {"cell": {"a": 7.62, "c": 4.37}, "sites": [["Ca", "4g", 0.1778, 0.6778, 0], ["Ge", "4h", 0.3853, 0.8853, 0.5], ["Bi", "2b", 0, 0, 0.5]], "relaxed_in": "r²SCAN+rVV10", "starting_structure": "a calculated one from the Alexandria database"}, "ground_state": {"method": "r²SCAN+rVV10", "program": "our DFT code", "energy_above_hull_meV_per_atom": 50, "magnetic_order": "none"}, "notes_on_the_results": {"notes": ["Within 1.5 eV of the Fermi level the density of states, per eV and atom and averaged over about 0.1 eV, is highest (0.76) at −1.15 eV. Within 1.5 eV of the Fermi level it is lowest (0.20) at the Fermi level."]}, "run_times": {"this_property": ["Our DFT code, r²SCAN+rVV10 single point with density of states, 2 runs (10 atoms, 200 k-points, 1,215-point k-mesh for the density of states): 24 to 29 s each on 16 vCPUs (Intel Xeon).", "Of these, the runs added for the analysis of the shells (methods run: r²SCAN+rVV10) used 6.4 vCPU-minutes.", "Of these, the runs added for the analysis of the Fermi level (methods run: r²SCAN+rVV10) used 7.7 vCPU-minutes.", "A calculation may also rest on runs that weren't added for it."]}}